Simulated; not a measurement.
{"formula": "NaSbS2", "space_group": "C2/c", "property": "refractive index and optical absorption", "method": {"name": "r²SCAN by independent particles, moved to HSE06's gap, without excitons, local fields, phonons or spin–orbit coupling", "program": "dft", "known_error": "In our tests on 54 crystals with direct gaps over 1.2 eV, it missed the refractive index measured below the gap by 3% on average, while Abbe numbers were about a quarter too high, and absorption near the edge was often only half the measured."}, "notes": ["If p, d or f levels of Sb form a band edge, spin–orbit coupling mixes them, which can brighten a weak or forbidden transition, though not one that parity forbids, and can shrink the spread between polarisations.", "The onsets share the error of HSE06's gap. In our tests on 150 semiconductors to which it gave 1 to 4 eV, HSE06 missed the measured gap by 0.3 eV on average, and was up to about 1 eV too narrow in ionic ones.", "Coordinates of k are in the reciprocal axes of the conventional cell.", "The remaining notes are on the crystal's structure and ground state.", "The gap in r²SCAN is typically 20 to 30% too narrow, by our tests."], "caution": "Some of these results are doubtful; see the notes after them.", "structure": {"cell": {"a": 8.285, "b": 8.328, "c": 6.863, "beta": 124.58}, "sites": [["Na", "4e", 0, 0.1343, 0.25], ["Sb", "4e", 0, 0.6015, 0.25], ["S", "8f", 0.2213, 0.4114, 0.2407]], "relaxed_in": "r²SCAN", "starting_structure": "a measured one from the Crystallography Open Database"}, "values": {"refractive_index_at_long_wavelengths": 2.7, "electronic_permittivity": 7.29, "refractive_index_at_589_nm": 3.13, "refractive_index_at_589_nm_by_polarisation": {"along b": 2.84, "nearly perpendicular to the bc plane": 3.08, "at 6° from c": 3.45}, "birefringence_at_long_wavelengths": 0.453, "birefringence_at_589_nm": 0.611, "abbe_number": null, "onset_of_direct_absorption_at_1_per_μm_eV": 1.88, "onset_above_band_gap_eV": 0.31, "onset_of_direct_absorption_at_10_per_μm_eV": 2.55, "direct_absorption_at_589_nm_per_μm": 2.9, "efficiency_of_an_ideal_solar_cell_0.5_μm_thick_by_direct_absorption_percent": 21.6}, "measured": ["The measured optical gap is 1.73 eV, at room temperature, by diffuse reflectance, on a powder, taken here to be of the form with space group C2/c (Leung et al., Journal of Materials Chemistry C, 2019).", "A measured optical gap includes the effect of vibrations, which usually narrow it, by as much as 1 eV in the widest gaps. The exciton's binding lowers it too, and only some calculations include that. It can lie above a calculated one where the gap is indirect or forbidden, or where it is read from a Tauc plot, which depends on the kind of transition that is assumed."], "ground_state": {"method": "r²SCAN", "program": "dft", "energy_above_hull_meV_per_atom": 0, "magnetic_order": "none"}, "notes_on_the_results": {"notes": ["Every transition is moved up by 0.34 eV, which makes the least direct gap 1.59 eV, as in HSE06. That is also its band gap, to within 0.02 eV.", "The transition across r²SCAN's least direct gap, at the zone-boundary point k = (0, 1, 0), is forbidden or nearly so: its Kane energy 2|p|²/m is under 0.01 eV. The first transition at that point whose mean Kane energy is 1 eV or more lies 0.81 eV higher.", "Some polarisation reaches 1 per μm at 1.76 eV, and at 2.40 eV all of them do, a spread of 0.64 eV. The first polarisation lies at 22° from a and the last at 46° from c, 79° apart.", "Up to 9 eV, the mean ε₂, smoothed, has peaks of 13 at 3.7 eV and 9.5 at 4.9 eV.", "Light of 589 nm lies above the direct gap, so the index there is the real part of a complex one, which we haven't tested and which can change fast with the wavelength. The mean index rises by 0.2778 from 656 to 486 nm, for an Abbe number of 7.7, which doesn't count, since the crystal absorbs at or near those wavelengths.", "Sunlight (AM1.5G) offers 26.5 mA/cm² above the band gap of 1.57 eV, of which a film 500 nm thick on a mirror, with no reflection at its front, absorbs 18.5. With only the radiative loss of a perfect absorber with that gap, a film's efficiency would be 21.6%.", "Spin–orbit coupling, which is left out, narrows the least direct gap by 0.08 eV, and may move the onsets by as much.", "The remaining notes are on the crystal's structure and ground state.", "The crystal's relaxation began in space group P-1 with 8 atoms in the primitive cell, and ended within 0.03 Å of the higher symmetry of space group C2/c."]}, "run_times": {"this_property": ["HSE06 single point with band energies (8 atoms, 100 k-points, bands at 5 k-points): 16 s on 16 vCPUs (AMD EPYC).", "r²SCAN single point with independent-particle optics, 2 runs (8 atoms, 100 k-points): 10 s (1 k-point for the optics, 13 empty bands) and 4.5 min (37 empty bands) on 4 vCPUs (AMD EPYC).", "Together these used 23 vCPU-minutes."]}}